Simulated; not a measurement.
{"formula": "SrLa5P6", "space_group": "C2/m", "property": "plasma frequency and Fermi velocity", "method": {"name": "r²SCAN+rVV10", "program": "The DFT code and BoltzTraP2 26.3.1", "known_error": "In our tests on 28 metals, its plasma frequencies missed the measured ones by 13% in the median and were mostly too high, most of all in the magnets Fe and FeSn, at 1.7 and 2.6 times the measured."}, "notes": ["BoltzTraP2 interpolated the bands from 464 irreducible k-points. The sums over the Fermi surface are at 300 K, without spin–orbit coupling. The plasma frequency is Drude's, unscreened. All electrons are taken to have one mean free path λ, which isn't calculated. Correlations that make electrons heavier are left out."], "structure": {"cell": {"a": 7.433, "b": 12.881, "c": 7.424, "beta": 109.5}, "sites": [["Sr", "2a", 0, 0, 0], ["La", "2d", 0, 0.5, 0.5], ["La", "4g", 0, 0.333, 0], ["La", "4h", 0, 0.1652, 0.5], ["P", "4i", 0.2572, 0, 0.7456], ["P", "8j", 0.2441, 0.3289, 0.7461]], "relaxed_in": "r²SCAN+rVV10", "starting_structure": "a calculated one from the Alexandria database"}, "values": {"plasma_frequency_eV": 2.43, "rms_fermi_velocity_1e5_m_per_s": 3.06, "resistivity_times_mean_free_path_1e-16_ohm_m2": 28.2, "lowest_plasma_frequency_eV": 2.34, "highest_plasma_frequency_eV": 2.57, "resistivity_times_mean_free_path_along_best_axis_1e-16_ohm_m2": 24.9, "resistivity_times_mean_free_path_along_worst_axis_1e-16_ohm_m2": 31.0}, "ground_state": {"method": "r²SCAN+rVV10", "program": "dft", "energy_above_hull_meV_per_atom": 59, "magnetic_order": "none"}, "notes_on_the_results": {"notes": ["The plasma frequency is 2.57 eV at 13° from [10−1], 2.37 at 13° from [101] and 2.34 along b, with a root mean square of 2.43. On their own k-mesh, these sums have 0.67 states per eV and atom at the Fermi level.", "The resistivity times λ is 24.9 × 10⁻¹⁶ Ω m² at 12° from [10−1], 29.4 at 12° from [101] and 31.0 along b, with a harmonic mean of 28.2."]}, "run_times": {"this_property": ["r²SCAN+rVV10 single point with band energies, 5 runs (12 atoms, 135 k-points): from 15 s (bands at 77 k-points) to 33 s (bands at 320 k-points) on 16 vCPUs (AMD EPYC), summing to 1.9 min.", "BoltzTraP2, band interpolation and Boltzmann transport, 3 runs (12 atoms, 6 bands): from 3 s (77 irreducible k-points) to 4 s (464 irreducible k-points) on 4 vCPUs (AMD EPYC), summing to 10 s.", "Together these used 32 vCPU-minutes."]}}